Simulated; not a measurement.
{"property": "core-level binding energies and their shifts (XPS)", "surface": "bare RuAl(110)", "species": "OH (hydroxyl radical), adsorbed whole. Its O is bonded to 1 Al and 2 Ru of the surface, in a hollow with no atom of the next layer beneath it.", "structure_from": "r²SCAN+rVV10 in our DFT code relaxed it, after a search with a learned potential. It's the lowest structure found in which the adsorbate stays whole, and its reactions, which may lead lower, weren't searched for. In that functional it lies at -3.80 eV from the clean slab and the free adsorbate.", "series": ["Core levels after adsorption of OHx on bare RuAl(110), changing the number of H", "Core levels after adsorption of the radicals CH3, NH2, OH and F on bare RuAl(110), changing the element", "Core levels after adsorption of OH on bare silicides and aluminides, changing the compound"], "slab": "The slab was cut from the bulk crystal, with 4 atomic layers. The lowest 2 are held at the bulk's places. Here its cell has 32 Ru, 32 Al, O and H in all, on 1.00 nm², which makes 1.00 of the added species per nm².", "definition": "A binding energy is the energy that takes one electron out of that atom's core shell, with the other electrons relaxed and the nuclei held, as in the main line of an X-ray photoelectron spectrum (XPS). It counts from the Fermi level. For a shift from a gas, the clean face's work function is added. A shift is this line less the other, so that a positive one is a higher binding energy. Its initial-state part is the change in the depth of the shell's Kohn–Sham level without a hole, and its final-state part is the rest, which is negative where the hole is better screened. Satellites, multiplets and vibrations are left out.", "method": "Plane-wave PAW DFT in VASP 6.6.1, in r²SCAN, RPBE and PBEsol, all on that one structure, with a cutoff of 450 eV, real-space projectors, Gaussian smearing of 0.15 eV, a Γ-centred 3×3 mesh, and the Coulomb kernel cut off across the vacuum. The PAW files are Ru, Al_GW, O and H. Each energy is the difference of two self-consistent total energies, with and without the hole (ΔSCF). The hole is spherical and has no spin, and the rest of the core is frozen. The runs have no spin. The electron goes to the Fermi level. Our own classical correction, for a charge and its mirror image with the calculated dipole, takes out the repulsion of the hole's periodic images. Charges are Bader's, from critic2, and count the hole's own. They're only a rough guide to a shift, since a hole makes its atom's basin swell, and the border between two atoms of one element moves easily. So a species' gain of Bader electrons overstates what the hole draws from the slab, most of all where its atom is bonded to the surface. A bond here is a distance within about 0.4 Å of the sum of two covalent radii.", "scale": "The calculation gives only differences, so each functional is made to match one measured line of each element, which no shift depends on: O 1s at 539.9 eV in H2O gas (as given by Ozaki et al., 2016); Ru 3d5/2 at 280 eV from the Fermi level in ruthenium (as given by the X-Ray Data Booklet); Al 2p3/2 at 72.7 eV from the Fermi level in aluminium (as given by Preobrajenski et al., 2021).", "known_errors": "Our lab check was on faces of metals, clean and with atoms or small molecules. r²SCAN missed 19 measured shifts of the substrate's own top atoms by 0.07 eV on average, or 20% of their mean size (RPBE by 0.06 eV and PBEsol by 0.06 eV), and by 0.1 at most, and had the right sign in 15 of the 15 of 0.2 eV or more. It missed 34 binding energies by 0.20 eV on average, or 0.05% (RPBE by 0.26 eV and PBEsol by 0.27 eV), and by 0.7 at most. In a change of those from one species or surface to another it missed by 0.29 eV, or 23% of the changes' mean size. That met our own marks. It had no case like this one, with such a species on this sort of substrate, so these values' errors may be larger. The scale of Ru and Al is set in a metallic crystal, and carries over to other materials less well. On such scales r²SCAN's binding energies of gases were off from measurements by -0.1 to +0.1 eV for Sn, -1.2 to -0.3 eV for Ti, -1.1 to -0.3 eV for Cr, +0.3 to +0.4 eV for Fe and +0.2 to +0.9 eV for Co (at most 0.3%), and no other element was tested. A distance between such a line and another element's has that error too, and shifts between like compounds should be surer. On the molecules by which we chose the PAW files, r²SCAN's shifts differed on average from those of all-electron PySCF, whose whole core relaxes, by 0.03 eV for O (2%; 8 molecules; 0.05 eV in the final-state part alone), 0.34 eV for Ru (5%; 3 molecules; 0.07 eV in the final-state part alone) and 0.15 eV for Al (6%; 6 molecules; 0.09 eV in the final-state part alone). In tests on Al, Cu or Ru, a line moved by 0.02 eV on average and 0.07 at most with the holes twice as far apart, at the same coverage (6 holes, in PBEsol); by 0.01 eV on average and 0.02 at most with a finer k-mesh (6 holes, in PBEsol); by 0.04 eV on average and 0.14 at most with a cutoff of 600 eV and exact projectors (6 holes, in r²SCAN). At the top of a tall species the holes' distance moved one by 0.11 eV. No thicker slab of a metal was tested. No shift of a surface species from a free molecule was checked against measurements, and such a one also has the error of the face's vacuum level. The lines are for this coverage, and include the field of the species in the other cells. In three PBEsol tests outside metals, a quarter of the coverage moved a line by 0.14 to 0.37 eV, or 14 to 27% of the species' change to the vacuum level. A line also depends on its structure: bonds 0.02 Å shorter moved one molecule's Hf 4f by 0.22 eV.", "substrate": {"about": "Its own lines are of a hole in a supercell of 128 atoms of the bulk crystal, at the slab's calculated lattice. The scales' crystals have lattices of their own, so even a pure metal's line can differ a little from the one that sets its scale.", "binding_energy_eV": {"Ru 3d5/2": {"r²SCAN": 278.67, "RPBE": 278.71, "PBEsol": 278.68}, "Al 2p3/2": {"r²SCAN": 71.62, "RPBE": 71.71, "PBEsol": 71.67}}, "clean_face's_work_function_eV": {"r²SCAN": 4.75, "RPBE": 4.58, "PBEsol": 4.8}, "work_function_with_the_species_in_r²SCAN_eV": 4.36}, "lines": [{"line": "O 1s", "atom": "O1", "which_is": "O in OH, bonded to H, and to Al and 2 Ru of the surface", "atoms_like_it_with_itself": 1, "bond_lengths_ang": {"H": [0.96], "surface Al": [1.83], "surface Ru": [2.22, 2.23]}, "height_over_the_clean_face's_outermost_heavy_atom_ang": 1.3, "binding_energy_eV": {"r²SCAN": 532.17, "RPBE": 532.12, "PBEsol": 532.28}, "shifts": [{"from": "free H2O's O bonded to 2 H", "eV": {"r²SCAN": -2.98, "RPBE": -3.2, "PBEsol": -2.82}, "initial-state_part_in_r²SCAN_eV": 1.79, "final-state_part_in_r²SCAN_eV": -4.77}], "in_r²SCAN": {"bader_charge_without_and_with_the_hole_e": [-1.4, -1.0], "species'_gain_of_bader_electrons_with_the_hole": 0.41, "correction_for_the_hole's_images_already_included_eV": 0.0}}, {"line": "Ru 3d5/2", "atom": "Ru2", "which_is": "surface Ru bonded to 6 Al and 4 Ru, and to O of the species", "atoms_like_it_with_itself": 2, "bond_lengths_ang": {"Al": [2.5, 2.57, 2.59, 2.62, 2.63, 2.79], "Ru": [2.89, 2.98, 3.0, 3.01], "species O": [2.23]}, "height_over_the_clean_face's_outermost_heavy_atom_ang": 0.0, "binding_energy_eV": {"r²SCAN": 278.65, "RPBE": 278.68, "PBEsol": 278.68}, "shifts": [{"from": "the substrate's own line", "eV": {"r²SCAN": -0.01, "RPBE": -0.03, "PBEsol": 0.0}, "initial-state_part_in_r²SCAN_eV": 0.15, "final-state_part_in_r²SCAN_eV": -0.16}], "in_r²SCAN": {"bader_charge_without_and_with_the_hole_e": [-1.42, -1.3], "correction_for_the_hole's_images_already_included_eV": 0.0}}, {"line": "Al 2p3/2", "atom": "Al3", "which_is": "surface Al bonded to 6 Ru and 3 Al, and to O of the species", "atoms_like_it_with_itself": 1, "bond_lengths_ang": {"Ru": [2.49, 2.49, 2.57, 2.57, 2.79, 2.79], "Al": [2.84, 2.97, 2.98], "species O": [1.83]}, "height_over_the_clean_face's_outermost_heavy_atom_ang": 0.0, "binding_energy_eV": {"r²SCAN": 72.32, "RPBE": 72.38, "PBEsol": 72.35}, "shifts": [{"from": "the substrate's own line", "eV": {"r²SCAN": 0.7, "RPBE": 0.68, "PBEsol": 0.68}, "initial-state_part_in_r²SCAN_eV": 0.67, "final-state_part_in_r²SCAN_eV": 0.03}], "in_r²SCAN": {"bader_charge_without_and_with_the_hole_e": [1.99, 0.82], "correction_for_the_hole's_images_already_included_eV": 0.0}}], "agreement_of_the_functionals": {"shifts_whose_sign_they_agree_on": 2, "shifts_whose_sign_they_disagree_on": 0, "other_shifts_within_0.1_eV_of_zero_in_one_or_more": 1, "their_mean_span": "0.14 eV, or 11% of the shifts' mean size"}, "clean_face's_top_atoms'_binding_energies_in_r²SCAN_eV": ["Ru bonded to 6 Al and 4 Ru, 0.0 Å deep: 278.53", "Al bonded to 6 Ru and 4 Al, 0.0 Å deep: 71.71", "Al bonded to 8 Ru and 6 Al, 2.1 Å deep: 71.68", "Ru bonded to 8 Al and 6 Ru, 2.1 Å deep: 278.81"], "structure": {"about": "In Å, with z along the outward normal. The atoms with lines are numbered, and the rest of the species and the slab's nearest atoms follow.", "cell_ang": [[11.907, 0.0, 0.0], [-5.954, 8.42, 0.0], [0.0, 0.0, 19.0]], "atoms": ["O1 0.00 0.00 0.00", "Ru2 1.45 1.11 -1.29", "Al3 0.01 -1.28 -1.30", "H 0.00 -0.07 0.96", "Ru -1.44 1.10 -1.29", "Ru 1.55 -3.24 -1.34", "Ru -1.53 -3.24 -1.33", "Al 2.93 3.13 -1.34", "Ru -1.47 -1.04 -3.39", "Ru 1.48 -1.04 -3.40", "Al 0.01 1.08 -3.42", "Al 0.00 3.25 -1.37", "Al 2.97 1.06 -3.42", "Al 2.97 -1.03 -1.34", "Al 0.00 -3.16 -3.43", "Ru 1.49 3.17 -3.43", "Al -2.96 -1.05 -1.34", "Ru 4.45 1.07 -1.34"]}, "run_times": ["the ground state of a slab in VASP, in PBEsol and then RPBE and then r²SCAN (66 atoms): 937 s on 16 vCPUs (AMD EPYC).", "a core hole of a slab in VASP, in PBEsol and then RPBE and then r²SCAN, 3 runs (66 atoms): 669 to 825 s each on 16 vCPUs (AMD EPYC, Intel Xeon)."]}